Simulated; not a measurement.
{"formula": "Mn2Sb3", "space_group": "R-3c", "property": "plasma frequency and Fermi velocity", "method": {"name": "r²SCAN", "program": "The DFT code and BoltzTraP2 26.3.1", "known_error": "In our tests on 28 metals, its plasma frequencies missed the measured ones by 13% in the median and were mostly too high, most of all in the magnets Fe and FeSn, at 1.7 and 2.6 times the measured."}, "notes": ["BoltzTraP2 interpolated the bands from 968 irreducible k-points. The sums over the Fermi surface are at 300 K, without spin–orbit coupling. The plasma frequency is Drude's, unscreened. All electrons are taken to have one mean free path λ, which isn't calculated. Correlations that make electrons heavier are left out.", "These are the figures of the magnetic order that is given, and can change much with that order.", "The remaining notes are on the crystal's structure and ground state.", "r²SCAN can give a metal moments that are too large, or that the real one lacks, and can choose the wrong order.", "r²SCAN's large moments on Mn made several metals' volumes over 5% too large in our tests."], "caution": "The crystal's structure or ground state is in some doubt; see the notes after the results.", "structure": {"cell": {"a": 7.024, "c": 16.419}, "sites": [["Mn", "12c", 0, 0, 0.1633], ["Sb", "18e", 0.3371, 0, 0.25]], "relaxed_in": "r²SCAN", "starting_structure": "a calculated one from the Alexandria database"}, "values": {"plasma_frequency_eV": 1.73, "rms_fermi_velocity_1e5_m_per_s": 2.5, "resistivity_times_mean_free_path_1e-16_ohm_m2": 46.6, "lowest_plasma_frequency_eV": 1.71, "highest_plasma_frequency_eV": 1.78, "resistivity_times_mean_free_path_along_best_axis_1e-16_ohm_m2": 43.7, "resistivity_times_mean_free_path_along_worst_axis_1e-16_ohm_m2": 48.2}, "ground_state": {"method": "r²SCAN", "program": "dft", "energy_above_hull_meV_per_atom": 118, "magnetic_order": "antiferromagnetic"}, "notes_on_the_results": {"notes": ["The plasma frequency is 1.71 eV in the ab plane and 1.78 along c, with a root mean square of 1.73. On their own k-mesh, these sums have 0.43 states per eV and atom at the Fermi level.", "The resistivity times λ is 48.2 × 10⁻¹⁶ Ω m² in the ab plane and 43.7 along c, with a harmonic mean of 46.6.", "The remaining notes are on the crystal's structure and ground state.", "In its magnetic order, a distortion shifts atoms by up to 0.02 Å, which is averaged out in the structure that is given."]}, "run_times": {"this_property": ["r²SCAN single point with band energies, 11 runs (20 atoms, 196 k-points, spin-polarised): from 36 s (bands at 28 k-points) to 4.4 min (bands at 320 k-points) on 16 vCPUs (AMD EPYC), summing to 36 min.", "BoltzTraP2, band interpolation and Boltzmann transport, 5 runs (20 atoms, 16 bands): from 4 s (28 irreducible k-points) to 12 s (968 irreducible k-points) on 4 vCPUs (AMD EPYC), summing to 29 s.", "Together these used 9.7 vCPU-hours."]}}